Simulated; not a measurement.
{"formula": "La2Pd4Ge3P", "space_group": "P-4m2", "property": "optical response and colour of a metal", "method": {"name": "r²SCAN", "program": "dft", "known_error": "In our tests on 21 metals, its reflectance near 633 nm missed the measured one by 4 percentage points in the median, but by 19 to 28 in copper, TiN and AuAl₂, and in an earlier test by 38 in VN."}, "notes": ["The spectrum is that of independent particles, without local fields or spin–orbit coupling. The free electrons' damping isn't calculated, but taken as 0.1 eV. The transitions between bands are smeared by 0.1 eV, and their lifetimes, which would smooth peaks and dips, are left out.", "A reflectance is a flat surface's at normal incidence, and the colour is that of its mirror reflection in daylight. They and ε are means over polarisations. The film is free-standing and has that mean ε, and the sunlight is AM1.5G. The sphere is far smaller than the wavelength, and a value for a range is a mean over photon energy. The dip is the lowest clear local minimum from 390 to 750 nm, and its place is only rough.", "r²SCAN misplaces the f levels of La, so the transitions from or to them are unreliable.", "The lowest plasmon is taken as the first energy at which ε₁ rises through zero with an ε₂ under 2, or under 5 if that zero is sharp. The strongest peak of energy loss can lie far higher. Over 8 eV ε₁ often grazes zero, so the plasmon can be many eV wide, and another zero could have counted. Its energy hasn't been tested against measurement."], "structure": {"cell": {"a": 4.412, "c": 9.864}, "sites": [["La", "2g", 0, 0.5, 0.2584], ["Pd", "1a", 0, 0, 0], ["Pd", "1b", 0.5, 0.5, 0], ["Pd", "2g", 0, 0.5, 0.6151], ["Ge", "1c", 0.5, 0.5, 0.5], ["Ge", "2g", 0, 0.5, 0.8708], ["P", "1d", 0, 0, 0.5]], "relaxed_in": "r²SCAN", "starting_structure": "a calculated one from the Alexandria database"}, "values": {"unscreened_plasma_energy_of_free_electrons_eV": 4.05, "least_unscreened_plasma_energy_over_polarisations_eV": 2.6, "polarisation_of_plasmon_and_onset": "across c", "lowest_plasmon_eV": 12.48, "interband_onset_eV": null, "reflectance_percent": {"450 nm": 42, "550 nm": 48, "633 nm": 47, "650 nm": 47}, "permittivity_at_633_nm": {"ε1": 0.05, "ε2": 13}, "dip_in_reflectance": {"wavelength_nm": 400, "reflectance_percent": 35}, "interband_ε2": {"0.5 eV": 66, "0.75 eV": 39, "1 eV": 27, "1.25 eV": 19, "1.5 eV": 17, "2 eV": 14, "3 eV": 7.7, "5 eV": 7.6}, "colour_CIELAB": {"L*": 75, "a*": -2, "b*": 7, "C*": 7}, "sunlight_absorbed_by_an_opaque_piece_percent": 43, "daylight_through_a_10_nm_film_percent": 33, "width_of_hyperbolic_range_eV": 0.0, "absorption_of_a_small_sphere_in_water_um2_per_um3": {"400 to 700 nm": 22, "700 to 1350 nm": 7.2}, "mean_interband_ε2_from_800_to_2500_nm": 30}, "ground_state": {"method": "r²SCAN", "program": "dft", "energy_above_hull_meV_per_atom": 53, "magnetic_order": "none"}, "notes_on_the_results": {"notes": ["The free electrons' plasma energy is 4.05 eV (4.6 across c and 2.6 along c). The plasmon is given for light polarised across c, where the crystal conducts best. That polarisation's ε₁ first rises through zero at 1.92 eV, but with an ε₂ of 12 that is too damped to count as a plasmon. The lowest zero that is sharp, or has little loss, is the plasmon at 12.48 eV.", "Up to 8 eV, the mean ε₂ of the transitions between bands has a local peak of 10 at 3.8 eV. For light polarised across c, the ε₂ of the transitions between bands is already over 1 at 0.3 eV, the lowest energy that is looked at, so no onset is given. A clear window, in which it stays under 1 just above the plasmon, is looked for only where the plasmon lies under 5 eV.", "At 633 nm, by axis, ε is 0.65 + 13i across c and −1.2 + 14i along c. Depending on the polarisation, it reflects 46% across c and 49% along c, a contrast of 3 points.", "The absorption of a small sphere of it in water has no strong, clear peak between 0.5 and 5 eV, but rises to 51 μm² per μm³ by 5 eV. The sphere's plasmon needs ε₁ near −3.5 and a small ε₂.", "From 5.35 eV to 5.79 eV, ε₁ is negative for one polarisation and positive for another, and that is the widest of several such stretches. But to count as hyperbolic it has to be larger in size than ε₂ in both, and no such range is 0.05 eV wide. Within that stretch it comes nearest at 5.52 eV, where ε is 0.94 + 7.1i across c and −0.72 + 7.5i along c."]}, "run_times": {"this_property": ["r²SCAN single point with independent-particle optics (10 atoms, 294 k-points, 147-point k-mesh for the optics, 173 bands, k·p interpolation between the k-points): 96 s on 4 vCPUs (AMD EPYC)."]}}